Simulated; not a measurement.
{"formula": "Zn2GeAs4", "space_group": "Pnma", "property": "surface energy and band edges", "of": {"face": "(0 0 1)", "termination": "2 As, with 2 Zn at 0.69 Å beneath it as cut"}, "method": {"name": "r²SCAN on a slab, with HSE06 for the band edges that are marked so", "program": "dft", "known_error": "In our tests on ten faces, ionisation energies were on average 0.4 eV off in HSE06 and 0.8 in r²SCAN, and up to 1.1 and 1.7 too low (MgO), and seven faces' affinities 0.3 and 0.4 eV off on average, and up to 0.9 and 1.2; the surface energy is untested."}, "notes": ["The cut breaks 7.8 Zn–As (2.48 Å) bonds per nm², for the two new faces together.", "The slab is bare and stoichiometric. A learned potential (PET-OMat) chose its cut and starting positions, from which r²SCAN relaxed it, with its middle held. A reconstruction may have been missed."], "values": {"surface_energy_J_per_m2": 0.39, "ionisation_energy_eV": 4.91, "electron_affinity_eV": 4.27, "ionisation_energy_hse06_eV": 5.08, "electron_affinity_hse06_eV": 4.12, "gap_at_face_eV": 0.64, "tensile_surface_stress_averaged_over_directions_N_per_m": 0.5, "outer_atoms_move_out_from_slab_middle_A": {"As": 0.2}}, "structure": {"cell": {"a": 6.918, "b": 7.42, "c": 11.838}, "sites": [["Zn", "8d", 0.0913, 0.012, 0.1257], ["Ge", "4c", 0.4172, 0.25, 0.9149], ["As", "4c", 0.0761, 0.25, 0.9711], ["As", "4c", 0.1104, 0.25, 0.4124], ["As", "8d", 0.0613, 0.5079, 0.6844]], "relaxed_in": "r²SCAN", "starting_structure": "a guess, made by putting other elements into another crystal's structure, and relaxing or resizing it with learned potentials", "slab": {"atoms": 56, "thickness_A": 23.7, "surface_cell": {"a": 6.92, "b": 7.42, "gamma": 90.0}}}, "ground_state": {"method": "r²SCAN", "program": "dft", "energy_above_hull_meV_per_atom": 59, "magnetic_order": "none"}, "notes_on_the_results": {"notes": ["The remaining notes are on the crystal's structure and ground state.", "At its size, the gap in r²SCAN is typically 20 to 40% too narrow, by our tests, and can be under half the real one."]}, "run_times": {"this_property": ["The learned potential PET-OMat, first guess at the structure, which DFT may not use (28 atoms): 9 s on 4 vCPUs (AMD EPYC).", "The learned potential PET-OMat, screening and relaxations of candidate slabs, 4 runs: from 2.0 min (at most 128 atoms, 1 face) to 11 min (at most 128 atoms, 12 faces) on 16 vCPUs (AMD EPYC), summing to 24 min.", "r²SCAN relaxation in a fixed cell, 6 runs (cell with vacuum): from 27 s (28 atoms, 12 k-points, 6 steps) to 2.0 min (84 atoms, 6 k-points, 8 steps) on 16 vCPUs (Intel Xeon), summing to 7.2 min.", "r²SCAN single point, 2 runs (28 atoms, cell with vacuum): 54 s (9 k-points) and 98 s (20 k-points) on 4 vCPUs (Intel Xeon).", "r²SCAN single point, 10 runs: from 12 s (28 atoms, 60 k-points) to 2.0 min (84 atoms, 12 k-points, cell with vacuum) on 16 vCPUs, summing to 8.7 min.", "r²SCAN single point with band energies, 4 runs: from 12 s (28 atoms, 54 k-points, bands at 1 k-point) to 4.5 min (84 atoms, 12 k-points, bands at 14 k-points, cell with vacuum) on 16 vCPUs (Intel Xeon), summing to 11 min.", "r²SCAN single point with band energies (28 atoms, 24 k-points, bands at 1 k-point): 27 s on 4 vCPUs (Intel Xeon).", "HSE06 single point with band energies (28 atoms, 24 k-points, bands at 5 k-points): 61 s on 32 vCPUs (Intel Xeon).", "HSE06 single point, 3 runs (cell with vacuum): from 2.1 min (28 atoms, 9 k-points) to 9.4 min (56 atoms, 6 k-points) on 16 vCPUs (Intel Xeon), summing to 19 min.", "Together these used 19 vCPU-hours.", "These runs were for 3 cuts of its faces together."]}}